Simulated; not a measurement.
{"formula": "SrSc2S4", "space_group": "Pnma", "property": "Seebeck coefficient against doping and temperature", "of": {"carriers": "electrons"}, "method": {"name": "Boltzmann equation at a constant relaxation time, on r²SCAN's bands with spin–orbit coupling", "program": "The DFT code and BoltzTraP2 26.3.1", "known_error": "In our only tests with gaps over 1 eV in r²SCAN, on three oxides and TiCoSb, whose gaps reach 2.2 eV, it fell short of all 14 measured coefficients, typically by a third. Our checks add no k-points between the lines that a note describes, so a value can occasionally be off by several times what they show, above all where many bands cross near an edge, as in a supercell."}, "notes": ["Each mass is that of one parabolic band with as many electrons and the same conductivity or Seebeck coefficient.", "The values without an axis are for grains of all orientations side by side.", "While one sign of carrier conducts, the coefficient depends on how the relaxation time changes with energy, and not on its length. The second set of values has scattering in proportion to the density of states, which in doped crystals missed measurements by more, nearly always falling short, and sometimes had the wrong sign.", "Doping only moves the Fermi level in the static crystal's bands, which is crude at 10²¹ per cm³. Phonon drag and polarons are left out, and whether the crystal can be so doped or so heated isn't calculated.", "The remaining notes are on the crystal's structure and ground state.", "The gap in r²SCAN is typically 20 to 30% too narrow, by our tests."], "values": {"net_doping_per_cm3": [1e+18, 1e+19, 1e+20, 1e+21], "seebeck_coefficient_microvolt_per_K": {"300 K": [-461, -267, -102, -32], "600 K": [-554, -357, -173, -67], "900 K": [-615, -417, -228, -97]}, "seebeck_coefficient_with_scattering_by_density_of_states_microvolt_per_K": {"300 K": [-413, -221, -67, 21], "600 K": [-500, -303, -122, 12], "900 K": [-550, -352, -162, -6]}, "seebeck_coefficient_by_axis_microvolt_per_K": {"a": {"300 K": [-460, -266, -102, -46], "600 K": [-552, -355, -171, -82], "900 K": [-613, -416, -227, -102]}, "b": {"300 K": [-461, -266, -102, -35], "600 K": [-555, -359, -176, -72], "900 K": [-620, -422, -234, -106]}, "c": {"300 K": [-462, -268, -104, -13], "600 K": [-552, -355, -169, -35], "900 K": [-602, -404, -212, -59]}}, "conductivity_over_relaxation_time_1e18_per_ohm_m_s": {"300 K": [0.042, 0.42, 4.0, 27], "600 K": [0.039, 0.39, 3.7, 26], "900 K": [0.035, 0.35, 3.4, 24]}, "conductivity_over_relaxation_time_by_axis_1e18_per_ohm_m_s": {"a": {"300 K": [0.019, 0.19, 1.8, 10], "600 K": [0.018, 0.18, 1.7, 11], "900 K": [0.016, 0.16, 1.5, 11]}, "b": {"300 K": [0.077, 0.77, 7.3, 55], "600 K": [0.072, 0.72, 6.9, 53], "900 K": [0.066, 0.66, 6.3, 49]}, "c": {"300 K": [0.029, 0.29, 2.8, 14], "600 K": [0.027, 0.27, 2.6, 14], "900 K": [0.024, 0.24, 2.2, 13]}}, "undoped_seebeck_coefficient_microvolt_per_K": {"900 K": -209}, "undoped_seebeck_coefficient_with_scattering_by_density_of_states_microvolt_per_K": {"900 K": -500}, "undoped_seebeck_coefficient_by_axis_microvolt_per_K": {"a": {"900 K": 453}, "b": {"900 K": -627}, "c": {"900 K": -189}}, "undoped_conductivity_over_relaxation_time_1e18_per_ohm_m_s": {"900 K": 0.00014}, "undoped_conductivity_over_relaxation_time_by_axis_1e18_per_ohm_m_s": {"a": {"900 K": 0.00013}, "b": {"900 K": 0.0002}, "c": {"900 K": 9.7e-05}}, "undoped_carriers_of_each_sign_per_cm3": {"900 K": 2400000000000000.0}, "fermi_level_above_the_conduction_band_bottom_eV": {"300 K": [-0.07, -0.01, 0.09, 0.37], "600 K": [-0.2, -0.08, 0.06, 0.35], "900 K": [-0.36, -0.18, 0.02, 0.31]}, "conductivity_mass_in_electron_masses": {"300 K": [0.67, 0.68, 0.71, 1.1], "600 K": [0.72, 0.73, 0.75, 1.1], "900 K": [0.8, 0.81, 0.84, 1.2]}, "seebeck_mass_in_electron_masses": {"300 K": [0.78, 0.78, 0.8, 1.1], "600 K": [0.8, 0.8, 0.82, 1.1], "900 K": [0.85, 0.86, 0.88, 1.2]}, "highest_power_factor_over_relaxation_time_1e10_W_per_m_K2_s": {"300 K": 4.3, "600 K": 12, "900 K": 23}, "doping_at_that_power_factor_per_cm3": {"300 K": 6e+19, "600 K": 1e+21, "900 K": 1e+21}, "seebeck_coefficient_at_that_power_factor_microvolt_per_K": {"300 K": -132, "600 K": -67, "900 K": -97}, "with_a_coefficient_of_at_least_100_microvolt_per_K": {"highest_power_factor_over_relaxation_time_1e10_W_per_m_K2_s": {"600 K": 12, "900 K": 23}, "doping_at_that_power_factor_per_cm3": {"600 K": 2e+20, "900 K": 9e+20}, "seebeck_coefficient_at_that_power_factor_microvolt_per_K": {"600 K": -137, "900 K": -101}}, "gap_of_these_bands_eV": 1.71}, "structure": {"cell": {"a": 11.692, "b": 3.793, "c": 13.707}, "sites": [["Sr", "4c", 0.2392, 0.25, 0.1661], ["Sc", "4c", 0.0598, 0.25, 0.3903], ["Sc", "4c", 0.0811, 0.25, 0.9014], ["S", "4c", 0.0863, 0.25, 0.5747], ["S", "4c", 0.2964, 0.25, 0.8398], ["S", "4c", 0.3777, 0.25, 0.5269], ["S", "4c", 0.4721, 0.25, 0.2844]], "relaxed_in": "r²SCAN", "starting_structure": "a measured one from the Crystallography Open Database"}, "ground_state": {"method": "r²SCAN", "program": "dft", "energy_above_hull_meV_per_atom": 0, "magnetic_order": "none"}, "notes_on_the_results": {"notes": ["The bands have a gap of 1.71 eV, against a gap of 1.72 eV without spin–orbit coupling.", "The sums count the calculated bands' states within 1.2 eV of the band edges, with BoltzTraP2's limit on the Fermi function's argument (fd._FD_XMAX) set to 60. For the second set, our script finds the mean squared velocity at each energy in bins of 0.005 meV, on up to eight randomly shifted k-meshes.", "BoltzTraP2 interpolated the bands from 432 k-points that symmetry leaves distinct, and misses further points near the edges by about 2 meV. The crystal's lattice planes lie up to 13.7 Å apart, so each k-point near a band edge was put on a line of 16 across the zone, at right angles to those planes. As a check, the sums were repeated with lines of half as many, and with a Fourier series that is smoother from one line to the next, each time with other random shifts. That changes the given tables of Seebeck coefficients and conductivities by 4% or less, with a coefficient's size taken as at least 86 μV/K and at most 500.", "The undoped values hang on the gap, and the coefficient above all on the assumption that electrons and holes have the same relaxation time. At 900 K they hold only for a perfect crystal, since a real one's defects can outnumber so few carriers. At 300 and 600 K so few carriers cross the gap that they aren't given.", "The highest power factor is sought among the dopings of 10¹⁷ to 10²¹ per cm³ that give the coefficient the carriers' own sign, and leave the Fermi level within 0.5 eV of the gap. At 600 and 900 K it is still rising at one of those limits. At 600 and 900 K its coefficient is under 100 μV/K in size, so the carriers' own conduction of heat would leave a poor thermoelectric."]}, "run_times": {"this_property": ["r²SCAN+SOC single point with band energies, 3 runs (28 atoms, 20 k-points): from 46 s (bands at 24 k-points) to 2.9 min (bands at 81 k-points) on 16 vCPUs (AMD EPYC), summing to 5.8 min.", "r²SCAN+SOC single point with band energies, 2 runs (28 atoms, 20 k-points, bands at 150 k-points): 3.9 min each on 16 vCPUs (Intel Xeon).", "BoltzTraP2, band interpolation and Boltzmann transport, 3 runs (28 atoms, 26 bands): from 35 s (229 irreducible k-points) to 43 s (432 irreducible k-points) on 4 vCPUs (AMD EPYC), summing to 2.0 min.", "Together these used 3.8 vCPU-hours."]}}